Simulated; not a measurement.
{"material": "amorphous Si₇₆N₂₄ at 2.615 g/cm³", "family": "covalent amorphous films", "design": {"base": "Si", "second": "N", "second_percent": 24, "third": null, "third_percent": 0, "fourth": null, "fourth_percent": 0, "packing": 103}, "nominal_atomic_percent": {"N": 24.0, "Si": 76.0}, "method": "One cell of this glass, which learned potentials quenched from the melt and DFT then relaxed. One cell's values scatter about the glass's. Springs hindered gas molecules from forming while it was hot, and where there is Si they also hinder any O from bonding to C or H. The density is an input. So fast a quench leaves far more dangling bonds than a real film has, and the composition may really crystallise or unmix. VASP then calculated the cells in r²SCAN+rVV10 at one k-point, without spin. A cell counts as relaxed if no force is over 0.15 eV/Å. A learned potential proposes how the ions follow a strain or a field, and directions in which it slides are pinned. That can leave one cell's modulus a fifth too high. The moduli are Voigt's averages, an upper bound. Neighbours are counted within 0.4 Å of the sum of their covalent radii but not across four-membered rings, and their means are over the atoms other than hydrogen. The mean bond length averages each kind of bond's median, and leaves out bonds to hydrogen. The formation energy is from the elements' crystals and molecules, whose runs had their own cutoff and k-meshes, with no correction. The electrons' responses are plain r²SCAN's. The spectrum is of independent electrons on a finer mesh, with the empty bands raised by HSE06's shift. The index is at 633 nm, from ε∞ in a finite field, with that spectrum's dispersion. A defect's absorption can pull a cell's index below √ε∞.", "check_against_measurements": {"summary": "Against measurements on deposited films, at their measured densities, this method's mean error, and its root-mean-square error in a change, were: Young's modulus 15% high and 31% (9 cases, and 4 with no value); index 31% high and 76% (10 cases, and 7 with no value); dielectric constant κ 4% low and 23% (13 cases, and 1 with no value). Over amorphous materials of all sorts, they were 1% high and 2% for 50 bond lengths, and 1% high and 13% for 53 coordination numbers. The index did no better than predicting no change. No formation energy or thermal conductivity was compared.", "properties": {"Young's modulus": {"bar": "missed, with an error in a change of 31%, against a bar of 22% and 143% for predicting no change", "least_change_taken_as_resolved": "37%"}, "dielectric constant κ": {"bar": "missed, with an error in a change of 23%, against a bar of 15% and 40% for predicting no change", "least_change_taken_as_resolved": "27%"}, "mean bond length": {"bar": "missed, with an error in a change of 2.7% among films, against a bar of 2% and 22% for predicting no change", "least_change_taken_as_resolved": "4%"}, "mean coordination number": {"bar": "missed, with an error in a change of 13% (15% among films), against a bar of 10% and 69% for predicting no change", "least_change_taken_as_resolved": "17%"}}, "failed": {"refractive index": "an error in a change of 76%, against a bar of 3.5% and 18% for predicting no change"}}, "atoms_in_the_cell": {"N": 24, "Si": 76}, "density_g_per_cm3": 2.615, "youngs_modulus_gpa": 148.749, "mean_coordination": 3.74, "mean_bond_length_angstrom": 2.109, "formation_energy_ev_per_atom": -0.237, "pressure_gpa": 3.038, "static_dielectric_constant": 14.135, "refractive_index": 3.688, "bulk_modulus_gpa": 108.759, "shear_modulus_gpa": 58.468, "electronic_dielectric_constant": 11.526, "hse06_gap_between_levels_at_gamma_ev": 0.839, "failures": [], "structure_from_the_learned_potential": {"cubic_cell_side_angstrom": 11.62, "positions_angstrom": {"N": [[6.788, 4.62, 3.343], [4.094, 3.912, 4.33], [3.961, 8.648, 5.173], [9.575, 0.959, 0.893], [2.089, 8.028, 8.828], [0.175, 7.602, 10.894], [1.644, 5.437, 9.58], [5.025, 6.532, 4.487], [2.235, 6.157, 0.452], [9.078, 8.857, 9.586], [1.78, 3.43, 11.594], [0.359, 10.066, 9.327], [0.372, 0.88, 10.881], [3.298, 1.062, 11.048], [7.664, 10.88, 11.025], [3.087, 7.515, 2.786], [8.822, 3.704, 1.489], [4.254, 4.636, 10.911], [11.193, 7.059, 8.37], [1.924, 4.829, 2.675], [10.519, 10.158, 11.588], [11.367, 5.159, 0.923], [0.491, 7.72, 2.004], [4.517, 5.329, 2.018]], "Si": [[8.273, 4.555, 7.11], [7.959, 1.324, 3.47], [4.176, 7.049, 5.962], [5.401, 5.158, 0.555], [5.163, 4.415, 9.438], [0.908, 6.967, 9.454], [3.74, 8.521, 8.94], [7.528, 1.424, 5.714], [1.594, 1.661, 8.316], [4.88, 0.028, 2.429], [4.352, 0.327, 4.776], [9.636, 8.892, 6.157], [7.173, 9.683, 4.599], [7.613, 8.419, 1.134], [5.148, 5.063, 3.602], [8.706, 9.85, 8.162], [5.962, 2.286, 8.944], [6.499, 1.528, 1.689], [1.087, 0.224, 2.18], [2.96, 6.011, 1.998], [6.473, 3.077, 6.796], [6.377, 9.965, 8.007], [9.592, 7.285, 9.037], [1.369, 10.327, 4.009], [2.536, 4.872, 10.947], [2.462, 9.632, 0.372], [0.184, 2.25, 2.709], [2.366, 4.352, 4.274], [8.206, 1.927, 9.598], [8.895, 9.616, 11.145], [7.06, 3.836, 1.756], [9.632, 5.131, 0.877], [10.85, 7.659, 3.184], [9.476, 3.776, 8.978], [3.082, 0.133, 0.917], [0.315, 9.355, 10.906], [2.819, 1.561, 6.177], [4.49, 7.992, 3.662], [1.712, 4.812, 7.923], [11.566, 3.284, 7.949], [6.173, 11.217, 6.033], [11.532, 7.897, 6.868], [7.81, 6.764, 7.539], [3.391, 10.657, 7.898], [9.558, 2.223, 2.132], [9.722, 4.734, 5.272], [8.915, 5.528, 10.342], [4.518, 8.919, 11.063], [10.799, 9.684, 4.251], [9.675, 0.798, 6.141], [5.566, 7.75, 7.752], [10.825, 2.778, 5.838], [1.171, 2.485, 4.785], [1.925, 6.064, 5.921], [4.362, 3.328, 5.948], [1.886, 8.687, 2.396], [6.013, 9.501, 2.591], [3.964, 4.932, 7.518], [1.37, 9.444, 8.075], [8.055, 0.848, 0.036], [3.223, 10.146, 5.545], [9.041, 11.062, 4.268], [8.08, 5.668, 3.919], [6.746, 6.11, 9.61], [4.404, 0.609, 9.735], [1.805, 1.92, 10.691], [0.962, 3.968, 1.454], [0.063, 0.169, 9.278], [11.034, 0.104, 0.542], [6.065, 7.268, 11.479], [6.036, 10.594, 10.296], [11.391, 6.375, 5.056], [7.838, 7.57, 5.356], [8.939, 6.888, 2.208], [9.508, 0.369, 8.417], [0.573, 6.673, 0.665]]}}, "structure_relaxed_by_dft": {"cubic_cell_side_angstrom": 11.62, "positions_angstrom": {"N": [[6.815, 4.62, 3.342], [4.132, 3.896, 4.338], [3.934, 8.63, 5.131], [9.579, 0.972, 0.894], [2.075, 8.016, 8.842], [0.18, 7.596, 10.908], [1.617, 5.429, 9.588], [5.056, 6.539, 4.472], [2.242, 6.149, 0.453], [9.074, 8.868, 9.599], [1.777, 3.425, 11.587], [0.368, 10.076, 9.346], [0.353, 0.887, 10.872], [3.284, 1.057, 11.022], [7.645, 10.88, 11.034], [3.113, 7.517, 2.762], [8.827, 3.708, 1.494], [4.265, 4.652, 10.914], [11.168, 7.084, 8.379], [1.953, 4.807, 2.672], [10.512, 10.16, 11.608], [11.372, 5.15, 0.95], [0.504, 7.7, 2.021], [4.536, 5.329, 2.029]], "Si": [[8.273, 4.557, 7.131], [7.949, 1.315, 3.46], [4.16, 7.045, 5.942], [5.409, 5.157, 0.567], [5.178, 4.397, 9.442], [0.887, 6.96, 9.455], [3.729, 8.497, 8.954], [7.553, 1.438, 5.714], [1.559, 1.634, 8.276], [4.874, 0.04, 2.416], [4.365, 0.285, 4.766], [9.555, 8.943, 6.181], [7.161, 9.692, 4.599], [7.616, 8.408, 1.131], [5.171, 5.058, 3.613], [8.647, 9.862, 8.177], [5.962, 2.281, 8.943], [6.496, 1.536, 1.677], [1.094, 0.225, 2.161], [2.974, 6.005, 1.994], [6.488, 3.076, 6.792], [6.336, 9.956, 8.032], [9.575, 7.291, 9.058], [1.344, 10.325, 3.989], [2.541, 4.875, 10.943], [2.451, 9.637, 0.379], [0.186, 2.238, 2.717], [2.398, 4.331, 4.271], [8.209, 1.899, 9.579], [8.887, 9.614, 11.16], [7.069, 3.824, 1.761], [9.636, 5.143, 0.891], [10.869, 7.637, 3.21], [9.485, 3.753, 8.988], [3.086, 0.134, 0.907], [0.307, 9.349, 10.92], [2.836, 1.593, 6.143], [4.515, 7.988, 3.638], [1.748, 4.815, 7.929], [11.579, 3.314, 7.923], [6.185, 11.23, 6.051], [11.441, 7.977, 6.885], [7.795, 6.765, 7.56], [3.344, 10.636, 7.879], [9.562, 2.227, 2.141], [9.754, 4.783, 5.302], [8.959, 5.52, 10.352], [4.502, 8.918, 11.084], [10.775, 9.665, 4.249], [9.722, 0.817, 6.123], [5.484, 7.765, 7.695], [10.83, 2.815, 5.814], [1.173, 2.493, 4.769], [1.978, 5.978, 5.883], [4.371, 3.372, 5.985], [1.894, 8.676, 2.391], [6.021, 9.512, 2.573], [4.004, 4.975, 7.551], [1.338, 9.42, 8.079], [8.058, 0.861, 0.024], [3.21, 10.125, 5.489], [9.042, 11.064, 4.271], [8.102, 5.665, 3.93], [6.775, 6.087, 9.61], [4.398, 0.59, 9.717], [1.787, 1.924, 10.674], [0.969, 3.959, 1.459], [0.046, 0.165, 9.28], [11.036, 0.112, 0.546], [6.067, 7.264, 11.457], [6.022, 10.578, 10.306], [11.451, 6.434, 5.119], [7.801, 7.567, 5.354], [8.944, 6.899, 2.221], [9.512, 0.358, 8.389], [0.582, 6.662, 0.672]]}}, "run_times": ["melt and quenches on learned NEPs in LAMMPS, and an anneal on PET-MAD-S 1.6, 6 runs (100 atoms): 4,169 to 6,693 s each on 4 vCPUs (AMD EPYC).", "r²SCAN+rVV10 relaxation in VASP, 6 runs (100 atoms): 380 to 1,244 s each on 16 vCPUs (AMD EPYC, Intel Xeon).", "r²SCAN response to a field in VASP, 3 runs (100 atoms): 1,113 to 1,970 s each on 16 vCPUs (AMD EPYC, Intel Xeon).", "r²SCAN+rVV10 force constants in VASP, 3 runs (100 atoms): 866 to 1,360 s each on 16 vCPUs (AMD EPYC, Intel Xeon).", "r²SCAN+rVV10 elastic constants in VASP, 6 runs (100 atoms): 656 to 1,695 s each on 16 vCPUs (AMD EPYC, Intel Xeon).", "HSE06 levels in VASP, 4 runs (100 atoms): 95 to 167 s each on 16 vCPUs (AMD EPYC).", "r²SCAN optical spectrum in VASP, 4 runs (100 atoms): 370 to 1,244 s each on 16 vCPUs (AMD EPYC, Intel Xeon).", "r²SCAN response to a field in VASP, with no result: 125 s on 16 vCPUs (AMD EPYC)."]}